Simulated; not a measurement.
{"formula": "Mn3WO6", "space_group": "R-3", "property": "orbital make-up of the electronic states", "method": {"name": "r²SCAN+U (U = 1.7 eV on Mn and 3 eV on W), with Löwdin's projections of the states", "program": "our DFT code", "known_error": "In our tests on eleven compounds of Cr to Ni, VASP's U, which acts on other orbitals than our DFT code's, gave the d states 1 to 9 points more of the valence edge, in one made the lowest empty state another band's, and moved the d states' centre up by up to 0.4 eV and the anion's p down by up to 0.6 in the five where those were compared, while another choice of orbitals often changes a share by 10 to 60% of itself."}, "notes": ["Our DFT code projects the states on free atoms' orbitals, made orthogonal by Löwdin's method, and our own script averages over energy, so counts and shares are approximate.", "A shell's centre is the mean energy of the middle 80% of its filled states, over all its element's atoms, and its marks are the means around their 10% and 90% points. Its count includes its share of the bonds, so a formally empty shell has one too.", "What a shell has below the lowest energy that is counted, as in the 2s bands of N, O and F, is left out, so its count can be short.", "Energies are from the valence-band top, and states are counted down to −12 eV. A shell may have gaps between its marks, so its centre is a mean and needn't be a level. Weight in a distant band can pull a mark far out, and the centre too.", "The U lowers the filled states of the shell that it acts on and raises the empty ones, so these figures depend on its size.", "The shares of the highest filled and the lowest empty state are means over any states that are degenerate with them. Those within 0.3 eV can differ, since a flatter band nearby can outweigh that state.", "The rest of the states lies in shells that aren't named, such as most elements' outer s, or in no orbital, as between the atoms. Most metals' empty p shells aren't projected on, so their neighbours' counts and shares take in part of that weight.", "These states are calculated without spin–orbit coupling, which would split W 5d.", "The remaining notes are on the crystal's structure and ground state.", "In our tests on oxides of divalent Mn or Ni, the gap in r²SCAN with a U was mostly too narrow, by up to 1.8 eV.", "With spin–orbit coupling a gap in r²SCAN+U is usually too narrow, so it needn't be nearer the real one than the gap without.", "r²SCAN+U can choose the wrong magnetic order, or give one to a crystal that really has none."], "caution": "The crystal's structure or ground state is in some doubt; see the notes after the results.", "values": {"filled_shells": {"Mn 3d": {"electrons_per_atom": 5.2, "centre_eV": -2.49, "lower_mark_eV": -5.0, "upper_mark_eV": -0.5}, "W 5d": {"electrons_per_atom": 3.0, "centre_eV": -5.77, "lower_mark_eV": -6.7, "upper_mark_eV": -2.6}, "O 2p": {"electrons_per_atom": 5.1, "centre_eV": -3.9, "lower_mark_eV": -6.3, "upper_mark_eV": -1.3}}, "shares_within_0.3_eV_of_the_valence_band_top_percent": {"O 2p": 49, "Mn 3d": 47, "W 5d": 2, "the rest": 3}, "shares_within_0.3_eV_of_the_conduction_band_bottom_percent": {"W 5d": 62, "O 2p": 22, "Mn 3d": 5, "the rest": 11}, "shares_of_the_highest_filled_state_percent": {"O 2p": 52, "Mn 3d": 46, "W 5d": 1, "the rest": 2}, "shares_of_the_lowest_empty_state_percent": {"W 5d": 64, "O 2p": 17, "Mn 3d": 4, "the rest": 14}}, "structure": {"cell": {"a": 8.892, "c": 10.504}, "sites": [["Mn", "18f", 0.0389, 0.2683, 0.2109], ["W", "3a", 0, 0, 0], ["W", "3b", 0, 0, 0.5], ["O", "18f", 0.0193, 0.1817, 0.8897], ["O", "18f", 0.0265, 0.1932, 0.3999]], "relaxed_in": "r²SCAN+U (U = 1.7 eV on Mn and 3 eV on W)", "starting_structure": "a measured one from the Crystallography Open Database"}, "ground_state": {"method": "r²SCAN+U", "program": "our DFT code", "energy_above_hull_meV_per_atom": 14, "magnetic_order": "antiferromagnetic"}, "notes_on_the_results": {"notes": ["The remaining notes are on the crystal's structure and ground state.", "The ground state's band edges weren't searched for again with spin–orbit coupling, so its gap with that may be too wide."]}, "run_times": {"this_property": ["Our DFT code, r²SCAN+U single point with density of states (40 atoms, 48 k-points, 405-point k-mesh for the density of states, spin-polarised): 4.7 min on 16 vCPUs (AMD EPYC)."]}}